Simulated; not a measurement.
{"formula": "Y2Zn3In", "space_group": "Fmmm", "property": "optical response and colour of a metal", "method": {"name": "r²SCAN", "program": "our DFT code", "known_error": "In our tests on 21 metals, its reflectance near 633 nm missed the measured one by 4 percentage points in the median, but by 19 to 28 in copper, TiN and AuAl₂, and in an earlier test by 38 in VN."}, "notes": ["The spectrum is that of independent particles, without local fields or spin–orbit coupling. The free electrons' damping isn't calculated, but taken as 0.1 eV. The transitions between bands are smeared by 0.1 eV, and their lifetimes, which would smooth peaks and dips, are left out.", "A reflectance is a flat surface's at normal incidence, and the colour is that of its mirror reflection in daylight. They and ε are means over polarisations. The film is free-standing and has that mean ε, and the sunlight is AM1.5G. The sphere is far smaller than the wavelength, and a value for a range is a mean over photon energy. The dip is the lowest clear local minimum from 390 to 750 nm, and its place is only rough.", "The lowest plasmon is taken as the first energy at which ε₁ rises through zero with an ε₂ under 2, or under 5 if that zero is sharp. The strongest peak of energy loss can lie far higher. Over 8 eV ε₁ often grazes zero, so the plasmon can be many eV wide, and another zero could have counted. Its energy hasn't been tested against measurement."], "structure": {"cell": {"a": 7.271, "b": 9.033, "c": 15.622}, "sites": [["Y", "8f", 0.25, 0.25, 0.25], ["Y", "8g", 0.2421, 0, 0], ["Zn", "8i", 0, 0, 0.1623], ["Zn", "16m", 0, 0.2437, 0.0805], ["In", "8i", 0, 0, 0.3349]], "relaxed_in": "r²SCAN", "starting_structure": "a calculated one from the Alexandria database"}, "values": {"unscreened_plasma_energy_of_free_electrons_eV": 3.96, "least_unscreened_plasma_energy_over_polarisations_eV": 3.71, "polarisation_of_plasmon_and_onset": "along b", "lowest_plasmon_eV": 12.98, "interband_onset_eV": null, "reflectance_percent": {"450 nm": 35, "550 nm": 45, "633 nm": 56, "650 nm": 57}, "permittivity_at_633_nm": {"ε1": -4.8, "ε2": 11}, "dip_in_reflectance": {"wavelength_nm": 470, "reflectance_percent": 34}, "interband_ε2": {"0.5 eV": 59, "0.75 eV": 32, "1 eV": 16, "1.25 eV": 21, "1.5 eV": 21, "2 eV": 10, "3 eV": 9.5, "5 eV": 8.1}, "plasmonic_quality_−ε1/ε2_at_633_nm": 0.44, "colour_CIELAB": {"L*": 73, "a*": 7, "b*": 12, "C*": 14}, "sunlight_absorbed_by_an_opaque_piece_percent": 43, "daylight_through_a_10_nm_film_percent": 44, "width_of_hyperbolic_range_eV": 0.0, "absorption_of_a_small_sphere_in_water_um2_per_um3": {"400 to 700 nm": 23, "700 to 1350 nm": 6.8}, "mean_interband_ε2_from_800_to_2500_nm": 26}, "ground_state": {"method": "r²SCAN", "program": "our DFT code", "energy_above_hull_meV_per_atom": 31, "magnetic_order": "none"}, "repeats": [{"of": "a metal's optical spectrum", "report": ["Where the record gives no value, any figure that this repeat has for it isn't a value either.", "Optical spectrum by independent particles, in VASP with r²SCAN, on the structure that r²SCAN relaxed in our DFT code, without local fields or spin–orbit coupling. It takes from our DFT code what the highest bands add to ε₁. The free electrons' damping isn't calculated, but taken as 0.1 eV. VASP smears the transitions by 0.25 eV, against 0.1 in our DFT code, so more of the lowest ones' absorption can show at 0.5 eV.", "The free electrons' plasma energy is 3.85 eV (4.0 along a, 4.0 along b and 3.5 along c). The plasmon is given for light polarised along b, where the crystal conducts best. That polarisation's ε₁ first rises through zero at 2.26 eV, but with an ε₂ of 6.1 that is too damped to count as a plasmon. The lowest zero that is sharp, or has little loss, is the plasmon at 12.95 eV.", "The transitions between bands give a mean ε₂ of 83 at 0.5 eV, 20 at 1 eV, 11 at 2 eV, 9.1 at 3 eV and 8.1 at 5 eV. Up to 8 eV, it has a peak of 14 at 4.2 eV. For light polarised along b, their ε₂ is already over 1 at 0.3 eV, the lowest energy that is looked at, so no onset is given. A clear window, in which it stays under 1 just above the plasmon, is looked for only where the plasmon lies under 5 eV.", "At 633 nm (1.96 eV) the mean ε is −5.0 + 11i, so that −ε₁/ε₂ is 0.45, and a flat surface reflects 56%, as a mean over polarisations.", "It reflects 37% at 450 nm, 43% at 550 nm and 57% at 650 nm, with a dip to 37% at 454 nm. In daylight that is a lightness L* of 73, with a* = 9 (red is positive and green negative) and b* = 10 (yellow is positive and blue negative), for a chroma of 13.", "An opaque piece absorbs 43% of sunlight (AM1.5G), and a free film 10 nm thick, with its ε averaged over directions, would pass 44% of daylight.", "A sphere of it in water, far smaller than the wavelength, has a cross-section for absorption, in μm² for each μm³, of 22 from 400 to 700 nm and 6.9 from 700 to 1350 nm, as means over photon energy. Between 0.5 and 5 eV its most prominent peak is at 2.21 eV, where it is 27 and ε is −1.0 + 6.4i for the polarisation that absorbs most. By 5 eV it has risen further, to 69. The sphere's plasmon needs ε₁ near −3.5 and a small ε₂.", "From 800 to 2500 nm the transitions between bands give a mean ε₂ of 30. Within that range their ε₂ is 83 at 0.5 eV, 34 at 0.75 eV, 20 at 1 eV, 20 at 1.25 eV and 20 at 1.5 eV.", "From 3.26 eV to 4.21 eV, ε₁ is negative for one polarisation and positive for another, and that is the widest of several such stretches. But to count as hyperbolic it has to be larger in size than ε₂ in both, and no such range is 0.05 eV wide. Within that stretch it comes nearest at 4.06 eV, where ε is −1.3 + 9.3i along a, 2.2 + 16i along b and 2.2 + 15i along c.", "These values are from the mean of the spectra on several k-meshes, whose plasma energies are 3.8, 3.8 and 4.0 eV."]}], "notes_on_the_results": {"notes": ["The free electrons' plasma energy is 3.96 eV (3.7 along a, 4.2 along b and 3.9 along c). The plasmon is given for light polarised along b, where the crystal conducts best. That polarisation's ε₁ first rises through zero at 1.11 eV, but with an ε₂ of 16 that is too damped to count as a plasmon. The lowest zero that is sharp, or has little loss, is the plasmon at 12.98 eV.", "Up to 8 eV, the mean ε₂ of the transitions between bands has local peaks of 26 at 1.4 eV and 14 at 4.1 eV. For light polarised along b, the ε₂ of the transitions between bands is already over 1 at 0.3 eV, the lowest energy that is looked at, so no onset is given. A clear window, in which it stays under 1 just above the plasmon, is looked for only where the plasmon lies under 5 eV.", "Between 0.5 and 5 eV, a small sphere of it in water absorbs with its most prominent peak at 2.24 eV, where its cross-section for each volume is 28 μm² per μm³ and ε is −1.1 + 6.2i for the polarisation that absorbs most. By 5 eV that cross-section has risen further, to 68. The sphere's plasmon needs ε₁ near −3.5 and a small ε₂.", "From 3.50 eV to 4.18 eV, ε₁ is negative for one polarisation and positive for another, and that is the widest of several such stretches. But to count as hyperbolic it has to be larger in size than ε₂ in both, and no such range is 0.05 eV wide. Within that stretch it comes nearest at 4.02 eV, where ε is −1.5 + 9.5i along a, 2.6 + 16i along b and 2.5 + 16i along c."]}, "run_times": {"this_property": ["Our DFT code, r²SCAN single point with independent-particle optics (12 atoms, 256 k-points, 166 bands, k·p interpolation between the k-points): 98 s on 4 vCPUs (AMD EPYC)."]}}